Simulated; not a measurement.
{"material": "Fe(110) on N-ended MoN(11−20) (δ-MoN structure)", "family": "metal films on conducting carbides and nitrides", "design": {"metal": "Fe(110)", "substrate": "MoN(11-20):N"}, "interface": "Fe(110) on N-ended MoN(11−20) (δ-MoN structure)", "metal_structure": "bcc", "model": "A clean film on a clean face, at 0 K. It is strained to a common cell with at least six of its atoms to a layer, and never to a smaller one or a multiple of that, even where the two lattices match, so it usually meets the face at many different sites. The work of adhesion is the work to part them, or twice the metal's surface energy if that is less. The contact angle follows from it by the Young–Dupré equation.", "method": "r²SCAN+rVV10 with PAW at 450 eV, in the DFT code. The learned potential PET-MAD searched for the face's reconstruction and the film's placing, and DFT relaxed the lowest that it found, with the ceramic's lower half held and the film's outer layers rigid. There is no dipole correction. Each material's crystal and surface energy, and an insulator's band edges, were calculated once beforehand, and aren't among this design's timed runs.", "check_against_measurements": {"summary": "The work of adhesion was compared with published wetting, mostly read at second hand (Samsonov 1980, Xiao 1996, Nicholas 1998, Frage 2002, and others). Nearly all is of liquid drops, whose works were divided by 0.78, the median ratio of the liquids' measured tensions to the calculated surface energies. Only six pairs on these crystals were scored, too few for a verdict. Changes between Ag, Cu, Co and Ni on TiN were 0.89 J/m² off, against 1.68 for predicting none. The one change of substrate was 2.7 J/m² off, against a single doubtful angle for Co on ZrN, so the least change is supported only for a change of metal. On TiN and TiC, Ag, Cu, Co and Sn came out 0.5 to 1.2 J/m² too high. Pairs that reacted in the laboratory or were disputed were left out, though some are allowed here, such as Co on TiC. The angle was not scored, and the height is unchecked. Those six are all on the rock salt structure. Two that were found later, Cu on Mo₂C and Ag on Ti₂SnC, were missed by 0.1 and 0.2 J/m². The second was calculated to wet fully, so its value is just twice silver's surface energy. The other structures are unchecked, as are films of Sb, Bi and compounds.", "properties": {"work of adhesion": {"bar": "missed, with an error in a change of 1.30 J/m² where at most 0.45 was allowed, on 4 independent changes where 8 were needed", "least_change_taken_as_resolved": "1.5 J/m²"}}}, "known_limit": "The work to part is the strained film's, while the metal's surface energy is the unstrained one. The contact angle, the cap on the work of adhesion and any interface energy therefore mix the two, and may be biased where the strain changes the film's area by over 5%, as it does in this cell. The size of that bias wasn't calculated.", "warnings": ["This face's ending names its highest atoms, or an ionic crystal's highest cation, which needn't make up its whole outer plane.", "PET-MAD has no spin and distorts iron films, so this placing is little better than random. A defect left in the film can lower the work by about 0.25 J/m².", "The pair was screened for reactions by a potential with no spin, which can miss this metal's."], "work_of_adhesion_J_per_m2": 2.8, "work_to_part_J_per_m2": 2.8, "work_to_part_before_sides_relax_J_per_m2": 4.07, "work_to_part_by_PET_MAD_J_per_m2": 3.48, "given_back_as_sides_relax_J_per_m2": {"film": 0.24, "ceramic": 1.03}, "contact_angle_degrees": 91, "metal_surface_energy_J_per_m2": 2.84, "ceramic_surface_energy_mean_of_both_faces_J_per_m2": 2.89, "first_layer_above_highest_ceramic_atom_angstrom": 0.91, "first_layer_to_nearest_ceramic_atom": {"Fe–Mo": {"least_angstrom": 2.52, "mean_angstrom": 2.74, "film_atoms": 18, "film_atoms_near_the_least": 15, "near_means_within_angstrom": 0.35}, "Fe–N": {"least_angstrom": 1.82, "mean_angstrom": 2.04, "film_atoms": 18, "film_atoms_near_the_least": 15, "near_means_within_angstrom": 0.35}}, "in_the_top_angstrom_of_a_cell_of_the_bare_face": "2 N", "area_angstrom2": 111.6, "film_principal_strains": [0.0603, 0.0149], "angle_as_laid_between_film_shortest_in_plane_bond_and_face_shortest_repeat_degrees": 12.4, "k_mesh": [3, 2, 1], "crystals": ["MoN is indexed in P63mc, with a = 5.723 Å, c = 5.630 Å, as DFT relaxed it. It started from the Crystallography Open Database's entry 1532798, which PET-MAD relaxed first."], "structure_relaxed_by_PET_MAD": {"cell_angstrom": [[9.913, 0.0, 0.0], [0.0, 11.26, 0.0], [0.0, 0.0, 25.357]], "elements": ["Mo", "Mo", "Mo", "Mo", "N", "N", "N", "N", "N", "N", "N", "N", "Mo", "Mo", "Mo", "Mo", "Mo", "Mo", "N", "N", "N", "N", "N", "N", "Mo", "Mo", "Mo", "Mo", "N", "N", "Mo", "Mo", "Mo", "Mo", "Mo", "Mo", "N", "N", "N", "N", "N", "N", "N", "N", "Mo", "Mo", "Mo", "Mo", "N", "N", "N", "N", "N", "N", "Mo", "Mo", "Mo", "Mo", "Mo", "Mo", "Mo", "Mo", "N", "N", "Mo", "Mo", "Mo", "Mo", "N", "N", "N", "N", "N", "N", "N", "N", "Mo", "Mo", "Mo", "Mo", "N", "N", "N", "N", "Mo", "Mo", "N", "N", "Mo", "Mo", "Mo", "Mo", "Mo", "Mo", "N", "N", "Fe", "Fe", "Fe", "Fe", "Fe", "Fe", "Fe", "Fe", "Fe", "Fe", "Fe", "Fe", "Fe", "Fe", "Fe", "Fe", "Fe", "Fe", "Fe", "Fe", "Fe", "Fe", "Fe", "Fe", "Fe", "Fe", "Fe", "Fe", "Fe", "Fe", "Fe", "Fe", "Fe", "Fe", "Fe", "Fe", "Fe", "Fe", "Fe", "Fe", "Fe", "Fe", "Fe", "Fe", "Fe", "Fe", "Fe", "Fe", "Fe", "Fe", "Fe", "Fe", "Fe", "Fe", "Fe", "Fe", "Fe", "Fe", "Fe", "Fe", "Fe", "Fe", "Fe", "Fe", "Fe", "Fe", "Fe", "Fe", "Fe", "Fe", "Fe", "Fe"], "positions_angstrom": [[2.592, 2.742, 12.605], [2.584, 8.206, 12.423], [7.504, 11.286, 12.442], [7.572, 5.625, 12.63], [5.803, 4.378, 12.509], [5.876, 10.009, 12.458], [4.07, 1.346, 12.445], [4.248, 6.954, 12.583], [8.233, 1.703, 13.493], [8.754, 6.908, 14.213], [3.499, 4.302, 13.904], [1.652, 9.554, 13.425], [2.508, 11.197, 12.415], [2.525, 5.599, 12.584], [7.364, 2.988, 12.326], [7.306, 8.491, 12.487], [4.992, 2.829, 11.184], [5.084, 8.44, 11.192], [3.281, 4.165, 11.15], [3.325, 9.716, 11.1], [6.585, 1.344, 11.1], [6.651, 6.908, 11.181], [1.017, 1.369, 12.51], [0.873, 7.004, 12.533], [0.058, 5.669, 11.178], [0.008, 11.297, 11.154], [10.006, 2.766, 11.242], [9.866, 8.444, 11.235], [9.183, 4.266, 12.504], [8.925, 9.838, 12.44], [4.852, -0.012, 11.078], [4.857, 5.624, 11.094], [7.366, 2.825, 9.691], [7.388, 8.436, 9.761], [2.552, -0.004, 9.716], [2.577, 5.657, 9.776], [0.787, 4.241, 9.787], [0.765, 9.855, 9.781], [9.142, 1.468, 9.756], [9.142, 7.077, 9.776], [4.097, 1.469, 9.707], [4.136, 7.104, 9.71], [5.794, 4.262, 9.701], [5.82, 9.869, 9.703], [7.503, 0.009, 9.601], [7.503, 5.639, 9.601], [2.41, 2.824, 9.601], [2.41, 8.454, 9.601], [8.261, 4.091, 8.288], [8.261, 9.72, 8.288], [1.652, 1.276, 8.288], [1.652, 6.906, 8.288], [6.608, 1.454, 8.288], [6.608, 7.084, 8.288], [0.136, 2.824, 8.288], [0.136, 8.454, 8.288], [4.957, 5.61, 8.288], [4.957, 11.239, 8.288], [4.957, 2.795, 8.288], [4.957, 8.424, 8.288], [9.777, 0.009, 8.288], [9.777, 5.639, 8.288], [3.305, 4.269, 8.288], [3.305, 9.899, 8.288], [2.448, 2.814, 6.882], [2.448, 8.444, 6.882], [7.464, 11.259, 6.88], [7.464, 5.629, 6.88], [5.84, 4.258, 6.889], [5.84, 9.887, 6.889], [4.072, 1.442, 6.888], [4.072, 7.072, 6.888], [9.051, 1.497, 6.86], [9.051, 7.127, 6.86], [0.861, 4.312, 6.861], [0.861, 9.941, 6.861], [2.514, 0.013, 6.649], [2.514, 5.643, 6.649], [7.398, 2.829, 6.65], [7.398, 8.459, 6.65], [3.426, 4.157, 5.532], [3.426, 9.786, 5.532], [1.543, 1.341, 5.5], [1.543, 6.97, 5.5], [5.072, 2.771, 5.676], [5.072, 8.401, 5.676], [6.487, 1.341, 5.532], [6.487, 6.971, 5.532], [9.75, 5.536, 5.665], [9.75, 11.166, 5.665], [0.164, 2.721, 5.664], [0.164, 8.351, 5.664], [4.842, 11.216, 5.676], [4.842, 5.586, 5.676], [8.369, 4.157, 5.5], [8.369, 9.787, 5.5], [8.489, 9.654, 14.359], [6.964, 7.08, 14.626], [7.262, 3.866, 14.694], [6.61, 1.499, 14.466], [5.893, 10.304, 14.347], [4.837, 8.15, 13.936], [5.034, 5.697, 13.852], [5.041, 3.277, 13.888], [3.97, 12.251, 14.271], [3.284, 9.835, 14.368], [2.942, 6.738, 14.94], [1.921, 4.34, 14.83], [1.387, 1.421, 14.418], [0.93, 10.348, 14.789], [0.396, 7.975, 14.144], [9.917, 5.539, 13.778], [9.491, 3.104, 14.012], [8.995, 11.827, 14.553], [9.624, 9.342, 16.29], [8.925, 6.95, 16.105], [9.074, 4.504, 16.003], [8.236, 2.245, 16.084], [7.474, 10.995, 16.114], [6.776, 8.777, 16.071], [6.472, 5.358, 16.093], [5.784, 2.928, 16.138], [5.251, 0.53, 16.134], [4.582, 9.379, 16.161], [4.909, 6.978, 15.994], [4.091, 4.597, 15.912], [3.125, 2.347, 16.06], [2.63, 11.243, 16.122], [2.005, 8.478, 16.169], [1.175, 6.159, 16.144], [0.792, 2.906, 16.129], [0.309, 0.656, 16.37], [8.197, 9.236, 17.838], [7.646, 6.734, 17.838], [7.095, 4.232, 17.838], [6.544, 1.729, 17.838], [5.994, 10.487, 17.838], [5.443, 7.985, 17.838], [4.892, 5.483, 17.838], [4.342, 2.98, 17.838], [3.791, 11.738, 17.838], [3.24, 9.236, 17.838], [2.689, 6.734, 17.838], [2.139, 4.232, 17.838], [1.588, 1.729, 17.838], [1.037, 10.487, 17.838], [0.486, 7.985, 17.838], [9.849, 5.483, 17.838], [9.298, 2.98, 17.838], [8.747, 11.738, 17.838], [9.574, 9.861, 19.857], [9.023, 7.359, 19.857], [8.472, 4.857, 19.857], [7.921, 2.355, 19.857], [7.371, 11.112, 19.857], [6.82, 8.61, 19.857], [6.269, 6.108, 19.857], [5.718, 3.606, 19.857], [5.168, 1.104, 19.857], [4.617, 9.861, 19.857], [4.066, 7.359, 19.857], [3.515, 4.857, 19.857], [2.965, 2.355, 19.857], [2.414, 11.112, 19.857], [1.863, 8.61, 19.857], [1.312, 6.108, 19.857], [0.762, 3.606, 19.857], [0.211, 1.104, 19.857]]}, "structure_relaxed_by_DFT": {"cell_angstrom": [[9.913, 0.0, 0.0], [0.0, 11.26, 0.0], [0.0, 0.0, 25.357]], "elements": ["Mo", "Mo", "Mo", "Mo", "N", "N", "N", "N", "N", "N", "N", "N", "Mo", "Mo", "Mo", "Mo", "Mo", "Mo", "N", "N", "N", "N", "N", "N", "Mo", "Mo", "Mo", "Mo", "N", "N", "Mo", "Mo", "Mo", "Mo", "Mo", "Mo", "N", "N", "N", "N", "N", "N", "N", "N", "Mo", "Mo", "Mo", "Mo", "N", "N", "N", "N", "N", "N", "Mo", "Mo", "Mo", "Mo", "Mo", "Mo", "Mo", "Mo", "N", "N", "Mo", "Mo", "Mo", "Mo", "N", "N", "N", "N", "N", "N", "N", "N", "Mo", "Mo", "Mo", "Mo", "N", "N", "N", "N", "Mo", "Mo", "N", "N", "Mo", "Mo", "Mo", "Mo", "Mo", "Mo", "N", "N", "Fe", "Fe", "Fe", "Fe", "Fe", "Fe", "Fe", "Fe", "Fe", "Fe", "Fe", "Fe", "Fe", "Fe", "Fe", "Fe", "Fe", "Fe", "Fe", "Fe", "Fe", "Fe", "Fe", "Fe", "Fe", "Fe", "Fe", "Fe", "Fe", "Fe", "Fe", "Fe", "Fe", "Fe", "Fe", "Fe", "Fe", "Fe", "Fe", "Fe", "Fe", "Fe", "Fe", "Fe", "Fe", "Fe", "Fe", "Fe", "Fe", "Fe", "Fe", "Fe", "Fe", "Fe", "Fe", "Fe", "Fe", "Fe", "Fe", "Fe", "Fe", "Fe", "Fe", "Fe", "Fe", "Fe", "Fe", "Fe", "Fe", "Fe", "Fe", "Fe"], "positions_angstrom": [[2.55, 2.655, 12.447], [2.525, 8.235, 12.402], [7.484, 11.231, 12.451], [7.546, 5.67, 12.544], [5.946, 4.371, 12.6], [5.862, 9.965, 12.559], [4.046, 1.297, 12.672], [4.164, 6.976, 12.692], [7.934, 1.543, 13.632], [8.501, 7.31, 13.728], [3.257, 4.132, 13.638], [1.575, 9.581, 13.493], [2.414, 11.153, 12.501], [2.504, 5.573, 12.461], [7.404, 2.939, 12.377], [7.344, 8.488, 12.456], [5.074, 2.839, 11.163], [5.065, 8.448, 11.201], [3.3, 4.114, 11.094], [3.3, 9.742, 11.158], [6.613, 1.325, 11.139], [6.631, 6.935, 11.174], [0.898, 1.405, 12.584], [0.892, 7.038, 12.344], [0.036, 5.571, 11.174], [0.025, 11.349, 11.124], [9.946, 2.85, 11.209], [9.866, 8.459, 11.142], [9.088, 4.255, 12.62], [8.972, 9.876, 12.288], [4.802, 0.016, 11.209], [4.842, 5.632, 11.172], [7.348, 2.822, 9.71], [7.344, 8.447, 9.753], [2.597, 0.016, 9.764], [2.612, 5.65, 9.75], [0.784, 4.264, 9.747], [0.786, 9.903, 9.766], [9.141, 1.489, 9.749], [9.131, 7.071, 9.762], [4.138, 1.467, 9.746], [4.145, 7.095, 9.738], [5.796, 4.273, 9.747], [5.789, 9.901, 9.751], [7.503, 0.009, 9.601], [7.503, 5.639, 9.601], [2.41, 2.824, 9.601], [2.41, 8.454, 9.601], [8.261, 4.091, 8.288], [8.261, 9.72, 8.288], [1.652, 1.276, 8.288], [1.652, 6.906, 8.288], [6.608, 1.454, 8.288], [6.608, 7.084, 8.288], [0.136, 2.824, 8.288], [0.136, 8.454, 8.288], [4.957, 5.61, 8.288], [4.957, 11.239, 8.288], [4.957, 2.795, 8.288], [4.957, 8.424, 8.288], [9.777, 0.009, 8.288], [9.777, 5.639, 8.288], [3.305, 4.269, 8.288], [3.305, 9.899, 8.288], [2.448, 2.814, 6.882], [2.448, 8.444, 6.882], [7.464, 11.259, 6.88], [7.464, 5.629, 6.88], [5.84, 4.258, 6.889], [5.84, 9.887, 6.889], [4.072, 1.442, 6.888], [4.072, 7.072, 6.888], [9.051, 1.497, 6.86], [9.051, 7.127, 6.86], [0.861, 4.312, 6.861], [0.861, 9.941, 6.861], [2.514, 0.013, 6.649], [2.514, 5.643, 6.649], [7.398, 2.829, 6.65], [7.398, 8.459, 6.65], [3.426, 4.157, 5.532], [3.426, 9.786, 5.532], [1.543, 1.341, 5.5], [1.543, 6.97, 5.5], [5.072, 2.771, 5.676], [5.072, 8.401, 5.676], [6.487, 1.341, 5.532], [6.487, 6.971, 5.532], [9.75, 5.536, 5.665], [9.75, 11.166, 5.665], [0.164, 2.721, 5.664], [0.164, 8.351, 5.664], [4.842, 11.216, 5.676], [4.842, 5.586, 5.676], [8.369, 4.157, 5.5], [8.369, 9.787, 5.5], [8.15, 9.235, 14.729], [7.094, 6.769, 14.806], [6.63, 4.274, 14.591], [6.338, 1.65, 14.723], [5.831, 10.312, 14.499], [4.958, 7.9, 14.354], [4.522, 5.465, 14.488], [4.126, 2.905, 14.755], [3.65, 11.833, 14.6], [2.995, 9.383, 14.761], [2.421, 6.756, 14.808], [1.779, 4.177, 14.767], [1.23, 1.715, 14.559], [0.759, 10.568, 14.824], [0.422, 8.026, 14.35], [9.539, 5.539, 14.457], [8.974, 3.099, 14.546], [8.551, 11.674, 14.92], [9.308, 9.875, 16.678], [8.761, 7.378, 16.603], [8.128, 4.906, 16.537], [7.644, 2.386, 16.627], [7.05, 11.056, 16.626], [6.509, 8.553, 16.538], [5.882, 6.078, 16.625], [5.433, 3.609, 16.612], [4.909, 1.11, 16.607], [4.402, 9.88, 16.582], [3.799, 7.41, 16.605], [3.224, 4.896, 16.634], [2.652, 2.366, 16.598], [2.202, 11.146, 16.619], [1.572, 8.603, 16.613], [0.963, 6.1, 16.567], [0.392, 3.634, 16.595], [-0.011, 1.15, 16.654], [7.906, 9.249, 18.554], [7.355, 6.747, 18.554], [6.804, 4.244, 18.554], [6.254, 1.742, 18.554], [5.703, 10.5, 18.554], [5.152, 7.998, 18.554], [4.602, 5.496, 18.554], [4.051, 2.993, 18.554], [3.5, 11.751, 18.554], [2.949, 9.249, 18.554], [2.398, 6.747, 18.554], [1.848, 4.244, 18.554], [1.297, 1.742, 18.554], [0.746, 10.5, 18.554], [0.196, 7.998, 18.554], [9.558, 5.496, 18.554], [9.007, 2.993, 18.554], [8.457, 11.751, 18.554], [9.283, 9.874, 20.572], [8.732, 7.372, 20.572], [8.181, 4.87, 20.572], [7.63, 2.368, 20.572], [7.08, 11.125, 20.572], [6.529, 8.623, 20.572], [5.978, 6.121, 20.572], [5.428, 3.619, 20.572], [4.877, 1.117, 20.572], [4.326, 9.874, 20.572], [3.775, 7.372, 20.572], [3.225, 4.87, 20.572], [2.674, 2.368, 20.572], [2.123, 11.125, 20.572], [1.572, 8.623, 20.572], [1.022, 6.121, 20.572], [0.471, 3.619, 20.572], [-0.08, 1.117, 20.572]]}, "run_times": ["search of a film's placings with PET-MAD (168 atoms): 381 s on 16 vCPUs (AMD EPYC).", "r²SCAN+rVV10 relaxation of a slab, 2 runs (168 atoms): 1,906 to 4,900 s each on 60 vCPUs (AMD EPYC).", "r²SCAN+rVV10 relaxation of a slab, 5 runs (72 to 96 atoms): 106 to 4,807 s each on 16 vCPUs (AMD EPYC, Intel Xeon)."]}